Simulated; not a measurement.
{"formula": "Fe2IrPt", "space_group": "I4/mmm", "property": "Mössbauer parameters", "of": {"nucleus": "193Ir"}, "method": {"name": "r²SCAN", "program": "dft", "known_error": "These runs use the DFT code's usual PAW data, as the ground state did."}, "notes": ["The hyperfine field rests on the calculated magnetic order, leaves out its orbital and dipolar parts, which can be as large, and isn't given as a value. It has hardly been tested at this nucleus, and may be several times off.", "Spin–orbit coupling is left out, which can move the gradients at and beside Ir and Pt. In our tests it moved some heavy elements' by next to nothing, and Bi's in Bi₂Se₃ by over half.", "The gradients are those of the magnetic state, whose order, uneven filling of the orbitals or slight distortion can give a site a gradient or an asymmetry that the structure's symmetry forbids.", "The line was fitted to shifts from −2.26 to +0.26 mm/s, so one outside that range may be further off.", "The remaining notes are on the crystal's structure and ground state.", "r²SCAN puts the magnetic metals Cr, Fe and Co too low in energy beside many of their compounds, so one that has been made can seem unstable, most of all where that element is among its competing phases.", "r²SCAN can give a metal moments that are too large, or that the real one lacks, and can choose the wrong order."], "values": {"sites": {"Ir": {"isomer_shift_mm_per_s": 0.3, "quadrupole_splitting_mm_per_s": 0.86, "Vzz_1e21_V_per_m2": 5.58, "asymmetry": 0, "Vzz_axis": "along c", "contact_hyperfine_field_T": null}}}, "structure": {"cell": {"a": 3.94, "c": 7.006}, "sites": [["Fe", "4d", 0, 0.5, 0.25], ["Ir", "2a", 0, 0, 0], ["Pt", "2b", 0, 0, 0.5]], "relaxed_in": "r²SCAN", "starting_structure": "a calculated one from the Alexandria database"}, "ground_state": {"method": "r²SCAN", "program": "dft", "energy_above_hull_meV_per_atom": 5, "magnetic_order": "antiferromagnetic"}, "notes_on_the_results": {"notes": ["The parameters are for atoms at rest. Velocities are for the γ ray of 73 keV. The splitting has the sign of eQVzz, for the ground level's tabulated quadrupole moment Q of +751 mb (Stone, IAEA, INDC(NDS)-0833, 2021).", "At Ir the calculation gives a contact hyperfine field of zero.", "By Löwdin's projections in the DFT code, Ir's d orbitals hold 8.15 electrons, and dxy + dx²−y² − (dxz + dyz)/2 − dz² is −0.08, with z along the axis of Vzz. These counts move charge from anions to cations, so they compare only between sites with like neighbours, and to about 0.03 electron. A positive imbalance makes Vzz more positive, but uneven p orbitals, which aren't counted, often outweigh it.", "The isomer shift is against Ir metal, from the density at the nucleus by a straight line that is fitted to the measured shifts of 7 sites. So few sites make the known error itself unsure, and five of them are complex ions, which we calculated in salts of our own choice."]}, "run_times": {"this_property": ["r²SCAN single point with electric field gradients (4 atoms, 19,200 k-points, spin-polarised): 2.2 min on 16 vCPUs (Intel Xeon).", "r²SCAN single point with electric field gradients on a coarser k-mesh as a check (4 atoms, 7,776 k-points, spin-polarised): 92 s on 4 vCPUs (Intel Xeon).", "r²SCAN single point (4 atoms, 3,888 k-points, spin-polarised): 87 s on 4 vCPUs (AMD EPYC).", "Together these used 47 vCPU-minutes."]}}